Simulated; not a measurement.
{"formula": "NiGe14Si17", "space_group": "Pm", "property": "band gap", "method": {"name": "HSE06, without phonons or spin–orbit coupling", "program": "dft", "known_error": "In our tests HSE06 closed several narrow gaps, of up to 0.3 eV, and an optical one of 0.75 eV. A zero can also be false where the real crystal has a lower symmetry."}, "structure": {"cell": {"a": 5.535, "b": 3.911, "c": 30.951, "beta": 90.44}, "sites": [["Ni", "1a", 0.0075, 0, 0.0032], ["Ge", "1a", -0.0068, 0, 0.3749], ["Ge", "1a", 0.7407, 0, 0.3093], ["Ge", "1a", 0.7518, 0, 0.5641], ["Ge", "1a", 1.0034, 0, 0.881], ["Ge", "1a", 0.9814, 0, 0.1193], ["Ge", "1b", 0.2135, 0.5, 0.9959], ["Ge", "1b", 0.2279, 0.5, 0.2454], ["Ge", "1b", 0.2381, 0.5, 0.4986], ["Ge", "1b", 0.2489, 0.5, 0.7504], ["Ge", "1b", 0.2659, 0.5, 0.8788], ["Ge", "1b", 0.4804, 0.5, 0.3106], ["Ge", "1b", 0.4897, 0.5, 0.564], ["Ge", "1b", 0.4808, 0.5, 0.0598], ["Ge", "1b", 0.5124, 0.5, 0.814], ["Si", "1a", 0.7255, 0, 0.1828], ["Si", "1a", 0.7363, 0, 0.4374], ["Si", "1a", 0.7478, 0, 0.6894], ["Si", "1a", 0.7604, 0, 0.947], ["Si", "1a", 0.7621, 0, 0.8153], ["Si", "1a", 0.7284, 0, 0.0544], ["Si", "1a", 0.9778, 0, 0.2446], ["Si", "1a", 0.9978, 0, 0.752], ["Si", "1a", 0.9875, 0, 0.4992], ["Si", "1a", 1.002, 0, 0.6281], ["Si", "1b", 0.2447, 0.5, 0.6276], ["Si", "1b", 0.2314, 0.5, 0.1222], ["Si", "1b", 0.2433, 0.5, 0.3749], ["Si", "1b", 0.484, 0.5, 0.1832], ["Si", "1b", 0.5043, 0.5, 0.6881], ["Si", "1b", 0.4949, 0.5, 0.4364], ["Si", "1b", 0.5189, 0.5, 0.9413]], "relaxed_in": "r²SCAN", "starting_structure": "a calculated one from the Open Quantum Materials Database"}, "values": {"band_gap_eV": 0.0}, "ground_state": {"method": "r²SCAN", "program": "dft", "energy_above_hull_meV_per_atom": 79, "band_gap_eV": 0.0, "magnetic_order": "none"}, "run_times": {"this_property": ["HSE06 single point with band energies (32 atoms, 24 k-points, bands at 4 k-points): 59 s on 32 vCPUs (AMD EPYC)."]}}